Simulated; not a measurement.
{"property": "adsorption energy", "adsorbate": "Pt(MeCp)Me3", "adsorbate_name": "trimethyl(methylcyclopentadienyl)platinum", "adsorbate_formula": "C9H16Pt", "surface": "a free monolayer of WSe₂", "series": ["Adsorption of Pt(MeCp)Me3 on layered materials, changing the material"], "definition": "The energy of the slab with one adsorbate, less those of the relaxed clean slab and the free adsorbate, so that a negative one means binding. It has no zero-point, thermal or spin–orbit term.", "method": "Plane-wave PAW DFT, with a dipole correction and Gaussian smearing of 0.01 eV, extrapolated to none. r²SCAN+rVV10 relaxed the slabs at a cutoff of 570 eV with a shifted 2×2 mesh. rev-vdW-DF2, RPBE-D3, HSE06-D3 and ωB97M-V are self-consistent single points on those structures, at 510 eV (570 for ωB97M-V). D3 is the dftd3 library's, with zero damping for RPBE and Becke–Johnson damping for HSE06. The free adsorbate is in a box, at Γ, relaxed from a conformer that the learned potential OrbMol chose. The DFT code's cutoffs are the middle of a smooth edge, and its single points have its search for lower electronic states. The slab's runs have no spin, and that with the adsorbate was tested for a magnetic state.", "slab": "The sheet has the bulk crystal's lattice, and one atom is held so that it can't drift. Its cell has 32 Se and 16 W, and one adsorbate on one side, which is 0.66 per nm².", "search": "The learned potential PET-MAD with D3 and another learned potential proposed poses from 240 starts and 48 further moves. DFT took a few steps in 14 trials, and went on to relax 4. The search was for the whole molecule, and didn't look for its reactions, whose products may lie much lower. A further search with PET-MAD, from 80 more starts, let the molecule's ligands slip on its metal, and DFT's trials include its best whole poses. Starts were put in contact, so a barrier may lie between the gas and a structure here.", "known_errors": "Against 9 measured energies of hydrocarbons, N₂ and CO on graphite or graphene, r²SCAN+rVV10 passed our check. It missed them by 0.01 eV on average (3% of their mean), and changes between like cases by 0.02 eV (7%). The other methods' errors in the energies were 6% in rev-vdW-DF2 and 6% in RPBE-D3. None of those adsorbates had Pt, so this case counts as unchecked. In 76 adsorptions of molecules on silicon and, less often, its oxide and nitride, mostly weak ones, the mean differences from our values corrected to CCSD(T) were 8% (0.05 eV) for r²SCAN+rVV10, 10% for rev-vdW-DF2, 12% for ωB97M-V, 15% for RPBE-D3 and 17% for HSE06-D3. In 70 random cases, two searches that were at least as thorough as this one differed by over 0.05 eV in five (by up to 1.2 eV, or about 50%), and in a sixth only one of them found a minimum with the molecule whole. So a lower structure is missed in a few per cent or more. In 25 cases, 1.3 to 2 times the area moved the energy by 0.02 eV on average (1%), and 0.19 at most. In 27 cases on nine crystalline faces, a slab half as thick again moved it by 0.01 eV on average (1%) and 0.08 at most, but on rutile TiO₂(110) the thickness moved it by up to 0.3 eV (12%).", "adsorption_energy_eV": {"r²SCAN+rVV10": -0.56, "rev-vdW-DF2": -0.52, "RPBE-D3": -0.71, "HSE06-D3": -0.92, "ωB97M-V": -0.7}, "agreement": "The 5 functionals agree on the sign. They span 0.40 eV, or 71% of r²SCAN+rVV10's value.", "log10_of_the_desorption_rate_per_s": {"about": "Only an estimate, which takes the binding energy for the barrier. Its prefactor of 1e16 per second is assumed, and could be off by two or three powers of ten. Each 0.1 eV of error in the energy is about another, and r²SCAN+rVV10 mostly binds too strongly, so the true rate is probably higher, and may lie outside the range. A reaction may come first.", "150 °C": {"r²SCAN+rVV10": 9, "range_over_the_functionals": [5, 10]}, "300 °C": {"r²SCAN+rVV10": 11, "range_over_the_functionals": [8, 11]}}, "in_r²SCAN+rVV10": {"geometry": {"about": "A bond here is a distance within 0.4 Å of the sum of two covalent radii, or 0.3 Å with H.", "binding": "No atom of it is within bonding distance of the surface, and it has no ordinary hydrogen bond.", "pair_that_comes_nearest_to_a_bond_ang": {"adsorbate H to surface Se": 2.92}, "height_of_its_lowest_C_over_the_outermost_Se_ang": 3.33, "largest_move_in_the_slab_but_for_H_ang": {"Se": 0.01}, "shortest_distance_to_its_periodic_images_ang": 6.62}, "parts_of_the_energy_eV": {"straining_the_slab": 0.0, "straining_the_adsorbate": 0.01, "joining_the_two_in_those_shapes": -0.57}, "rVV10's_term_within_the_whole_eV": -0.47, "bader_charges_e": {"net_on_the_adsorbate's_atoms": -0.01}, "dipole_of_the_free_adsorbate_debye": 1.8, "shift_of_the_vacuum_level_on_adsorption_eV": -0.13, "structure": {"about": "In Å, from the slab's nearest atom, with z along the outward normal.", "cell_ang": [[13.2, 0.0, 0.0], [-6.6, 11.431, 0.0], [0.0, 0.0, 24.0]], "adsorbate": ["Pt -3.55 2.08 4.28", "C -1.75 0.89 3.38", "C -1.20 1.91 4.23", "C -0.31 3.02 3.79", "C -1.64 1.65 5.55", "C -2.45 0.46 5.54", "C -2.51 0.00 4.20", "H -1.57 0.80 2.32", "H -0.28 3.82 4.53", "H -0.62 3.44 2.84", "H 0.72 2.66 3.66", "H -1.39 2.24 6.42", "H -2.91 0.00 6.39", "H -3.05 -0.86 3.85", "C -3.66 3.90 3.33", "H -3.24 4.66 3.98", "H -4.69 4.17 3.08", "H -3.08 3.83 2.41", "C -4.81 2.95 5.66", "H -4.23 3.65 6.27", "H -5.23 2.17 6.30", "H -5.62 3.48 5.17", "C -5.30 1.52 3.35", "H -5.88 0.90 4.03", "H -5.90 2.38 3.06", "H -5.04 0.95 2.46"], "nearest_atoms_of_the_slab": ["Se 0.00 0.00 0.00", "Se -1.66 2.86 0.00", "Se -3.31 0.00 0.00", "Se -6.61 0.00 0.00", "Se -3.31 5.72 0.00", "Se -4.95 2.86 0.00", "Se 1.64 2.86 0.01", "Se -0.01 5.72 0.01", "Se -8.25 2.86 0.01", "Se -6.60 5.72 0.00"]}}, "orbital_levels_from_the_vacuum_eV": {"about": "A thin slab's edges differ from a thick crystal's, and may be those of either face. An empty level within 1.2 eV of the vacuum is left out.", "r²SCAN+rVV10": {"clean_slab_over_the_whole_zone": {"highest_filled": -5.35, "lowest_empty": -3.65}, "free_adsorbate": {"highest_filled": -5.28}, "clean_slab_on_the_mesh": {"highest_filled": -5.4, "lowest_empty": -3.58}, "with_the_adsorbate_on_the_mesh": {"highest_filled": -5.26, "lowest_empty": -3.45, "shares_of_those_on_the_adsorbate": [0.48, 0.0]}}, "HSE06": {"clean_slab_over_the_whole_zone": {"highest_filled": -5.48, "lowest_empty": -3.44}, "free_adsorbate": {"highest_filled": -5.83}, "clean_slab_on_the_mesh": {"highest_filled": -5.54, "lowest_empty": -3.36}, "with_the_adsorbate_on_the_mesh": {"highest_filled": -5.43, "lowest_empty": -3.25, "shares_of_those_on_the_adsorbate": [0.01, 0.0]}}}, "runs_below": "They are those on the slab with its adsorbate, and any that ran out of memory. The references' had like inputs, and are left out with their warnings. The first steps were stopped after six on purpose, which the DFT code can call a failure.", "run_times": ["relaxations with a learned potential, and not DFT (74 atoms): 25 s on one shared H100.", "search for poses with the learned potential PET-MAD-S 1.6.0 and D3, 2 runs (74 atoms): 703 to 951 s each on 16 vCPUs (AMD EPYC).", "r²SCAN+rVV10 first steps from several poses in the DFT code, 4 runs (74 atoms): 634 to 1,613 s each on 8 vCPUs (AMD EPYC, Intel Xeon).", "r²SCAN+rVV10 relaxation, 6 runs (74 atoms): 67 to 1,171 s each on 8 vCPUs (AMD EPYC, Intel Xeon).", "r²SCAN+rVV10 single point, 2 runs (74 atoms): 2,104 to 2,422 s each on 16 vCPUs (Intel Xeon).", "rev-vdW-DF2 and RPBE single points (74 atoms): 115 s on 8 vCPUs (Intel Xeon).", "run in the DFT code that needed more memory, 2 runs: 1,154 to 1,454 s each on 8 vCPUs (Intel Xeon).", "HSE06 single point (74 atoms): 788 s on 16 vCPUs (AMD EPYC).", "ωB97M-V single point (74 atoms): 3,626 s on 16 vCPUs (AMD EPYC)."]}